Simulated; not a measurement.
{"formula": "Li4Y3ScS8", "space_group": "R-3m", "property": "spin–orbit splittings at the band edges", "method": {"name": "r²SCAN with spin–orbit coupling", "program": "dft", "known_error": "In our tests on 11 semiconductors with no atom heavier than tellurium, r²SCAN's split-off energies were typically 5% under the measured ones (in Carrier and Wei, arXiv:cond-mat/0403409), while its gaps are usually too narrow, and its spin splittings have had only one test against measurement (Sakano et al., arXiv:1205.3005)."}, "notes": ["The bands, and so the gap, were made self-consistent with spin–orbit coupling, with no atom moved.", "The crystal has an inversion, which with time reversal keeps every level twofold, so no band's spins are split.", "Coordinates of k are in the reciprocal axes of the conventional cell.", "The remaining notes are on the crystal's structure and ground state.", "The gap in r²SCAN is typically 20 to 30% too narrow, by our tests."], "values": {"r²SCAN_gap_without_the_coupling_eV": 2.16, "r²SCAN_gap_with_the_coupling_eV": 2.15, "valence_top_at": "near k = (0.08, 0.08, 0)", "conduction_bottom_at": "Γ", "valence_spin_splitting_meV": 0, "valence_spin_splitting_coefficient_α_eV_Å": 0, "conduction_spin_splitting_meV": 0, "conduction_spin_splitting_coefficient_α_eV_Å": 0}, "structure": {"cell": {"a": 7.714, "c": 18.456}, "sites": [["Li", "3a", 0, 0, 0], ["Li", "9e", 0.5, 0, 0], ["Y", "9d", 0.5, 0, 0.5], ["Sc", "3b", 0, 0, 0.5], ["S", "6c", 0, 0, 0.2506], ["S", "18h", 0.161, 0.839, 0.5818]], "relaxed_in": "r²SCAN", "starting_structure": "a calculated one from the Alexandria database"}, "ground_state": {"method": "r²SCAN", "program": "dft", "energy_above_hull_meV_per_atom": 9, "magnetic_order": "none"}, "notes_on_the_results": {"notes": ["Without the coupling, the conduction edge at Γ has three levels within 91 meV. With it, the second pair of levels there lies 90 meV higher than the first, and the third 92 meV higher. The closest fit to one threefold level has a split-off energy of 3.3 meV. That doesn't count as a value, since unrelated levels can fit so small an energy by chance.", "Without the coupling, the valence edge isn't a threefold level that lies clear of the other bands, so it gets no split-off energy."]}, "run_times": {"this_property": ["r²SCAN+SOC single point with band energies (16 atoms, 3×3×3 k-mesh, with a search for the band edges over many further k-points): 11 s on 16 vCPUs (Intel Xeon)."]}}